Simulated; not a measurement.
{"material": "amorphous Al₅₀Si₅₀ oxynitride with 38% N", "family": "silicate glasses and oxynitrides", "design": {"base": "Al", "second": "Si", "second_percent": 50, "third": null, "third_percent": 0, "fourth": null, "fourth_percent": 0, "nitrogen": 38}, "nominal_atomic_percent": {"Al": 20.24, "N": 22.62, "O": 36.9, "Si": 20.24}, "method": "One cell of this glass, which learned potentials quenched from the melt and DFT then relaxed. One cell's values scatter about the glass's. Springs kept the hot anions from pairing. So fast a quench leaves more disorder than a real glass has, and the composition may really crystallise or unmix. VASP then calculated the cells in r²SCAN+rVV10 at one k-point, without spin. A cell counts as relaxed if no force is over 0.15 eV/Å. A learned potential proposes how the ions follow a strain or a field, and directions in which it slides are pinned. That can leave one cell's modulus a fifth too high. The moduli are Voigt's averages, an upper bound. Neighbours are counted within 1.32 times the cation's usual distance to its three nearest anions, and their means are over the cations. The mean bond length averages each kind of bond's median. The formation energy is from the elements' crystals and molecules, whose runs had their own cutoff and k-meshes, with no correction. The electrons' responses are plain r²SCAN's. The spectrum is of independent electrons on a finer mesh, with the empty bands raised by HSE06's shift. Tauc's line is fitted where α is 30,000 to 200,000 per cm, and no gap is given where it ends well below the cells' lowest transitions. The index is at 633 nm, from ε∞ in a finite field, with that spectrum's dispersion.", "check_against_measurements": {"summary": "Against measurements on dense films and bulk glasses of oxides and oxynitrides, this method's mean error, and its root-mean-square error in a change, were: density 1% low and 5% (45 cases); Young's modulus 18% low and 21% (29 cases); index 1% high and 3% (34 cases); dielectric constant κ 3% low and 37% (76 cases); Tauc gap 13% low and 23% (31 cases, and 1 with no value). Over amorphous materials of all sorts, they were 1% high and 2% for 50 bond lengths, and 1% high and 13% for 53 coordination numbers. No formation energy or thermal conductivity was compared.", "properties": {"density": {"bar": "met", "least_change_taken_as_resolved": "12%"}, "Young's modulus": {"bar": "missed, with an error in a change of 21% (23% among films), against a bar of 11% and 64% for predicting no change", "least_change_taken_as_resolved": "26%"}, "refractive index": {"bar": "missed, with an error in a change of 4.1% among films, against a bar of 3.5% and 19% for predicting no change", "least_change_taken_as_resolved": "7%"}, "dielectric constant κ": {"bar": "missed, with an error in a change of 37% (45% among films), against a bar of 15% and 90% for predicting no change", "least_change_taken_as_resolved": "57%"}, "Tauc gap": {"bar": "missed, with an error in a change of 23%, against a bar of 9% and 39% for predicting no change", "least_change_taken_as_resolved": "26%"}, "mean bond length": {"bar": "missed, with an error in a change of 2.7% among films, against a bar of 2% and 22% for predicting no change", "least_change_taken_as_resolved": "4%"}, "mean coordination number": {"bar": "missed, with an error in a change of 13% (15% among films), against a bar of 10% and 69% for predicting no change", "least_change_taken_as_resolved": "17%"}}}, "atoms_in_the_cell": {"Al": 21, "N": 23, "O": 37, "Si": 20}, "density_g_per_cm3": 2.881, "youngs_modulus_gpa": 180.804, "mean_coordination": 4.122, "mean_bond_length_angstrom": 1.759, "formation_energy_ev_per_atom": -2.311, "bulk_modulus_gpa": 128.919, "shear_modulus_gpa": 71.393, "failures": [], "structure_from_the_learned_potential": {"cubic_cell_side_angstrom": 10.562, "positions_angstrom": {"Al": [[4.482, 5.537, 4.778], [9.968, 9.251, 5.565], [8.933, 6.943, 0.798], [4.92, 4.38, 7.814], [9.375, 0.685, 3.146], [8.94, 3.513, 7.097], [1.967, 8.269, 0.164], [5.112, 1.488, 3.977], [7.155, 10.159, 4.383], [9.644, 3.712, 2.458], [0.211, 8.298, 2.777], [2.067, 7.408, 5.079], [8.283, 5.143, 9.177], [3.921, 4.886, 0.363], [8.854, 0.323, 8.075], [7.975, 6.601, 6.379], [0.494, 2.388, 4.812], [1.364, 4.43, 6.323], [4.94, 9.029, 0.902], [1.409, 3.163, 1.054], [2.085, 4.663, 3.196]], "N": [[5.379, 4.299, 3.799], [9.29, 0.749, 9.892], [3.161, 3.939, 1.84], [7.36, 6.089, 4.681], [7.369, 2.541, 0.485], [5.329, 2.649, 7.065], [8.737, 8.755, 0.28], [2.369, 8.897, 7.772], [6.245, 10.319, 0.598], [10.202, 9.962, 7.247], [2.598, 3.259, 7.12], [4.493, 8.307, 2.555], [3.8, 4.349, 9.251], [5.32, 1.959, 2.249], [3.386, 8.74, 5.21], [7.893, 4.16, 2.736], [3.009, 6.225, 3.76], [3.552, 9.044, 10.357], [0.009, 10.134, 2.058], [0.704, 9.329, 9.932], [6.916, 7.538, 7.546], [4.822, 9.426, 7.678], [9.368, 7.11, 2.594]], "O": [[4.705, 5.435, 6.436], [9.939, 2.938, 0.875], [8.982, 7.745, 5.399], [6.313, 7.919, 10.153], [7.27, 8.606, 3.551], [1.598, 1.726, 1.933], [1.585, 3.752, 4.588], [0.957, 0.767, 4.336], [3.806, 6.472, 0.963], [2.879, 10.269, 2.954], [9.713, 6.1, 9.85], [8.668, 5.283, 7.393], [3.202, 0.683, 6.615], [9.771, 2.388, 3.594], [9.008, 10.361, 4.582], [5.553, 4.408, 1.143], [1.772, 7.813, 1.94], [1.451, 6.095, 5.943], [7.72, 0.714, 2.567], [7.529, 3.657, 5.64], [4.385, 7.041, 8.717], [1.055, 4.897, 8.24], [6.4, 5.307, 8.848], [7.368, 9.908, 8.642], [5.264, 10.311, 4.061], [3.826, 2.256, 4.8], [7.072, 9.874, 6.134], [8.098, 1.819, 7.179], [0.147, 7.482, 7.948], [10.442, 3.231, 6.282], [8.889, 3.435, 9.025], [1.569, 3.014, 9.91], [1.678, 6.689, 10.01], [6.648, 1.469, 4.875], [0.644, 4.501, 2.186], [7.835, 5.401, 0.414], [0.705, 8.478, 4.479]], "Si": [[7.279, 9.332, 10.25], [8.921, 2.336, 10.311], [4.733, 3.533, 2.373], [8.218, 7.367, 3.878], [5.981, 6.909, 8.789], [6.756, 2.274, 6.26], [2.325, 3.777, 8.727], [7.06, 4.519, 4.179], [6.629, 1.218, 1.42], [3.329, 7.135, 2.321], [0.703, 9.038, 8.229], [10.001, 9.97, 0.255], [6.451, 9.166, 7.377], [1.465, 0.442, 2.81], [3.433, 9.657, 6.653], [3.991, 9.361, 3.757], [3.764, 8.585, 8.776], [7.168, 4.113, 1.208], [0.555, 6.302, 8.962], [3.737, 2.208, 6.427]]}}, "structure_relaxed_by_dft": {"cubic_cell_side_angstrom": 10.558, "positions_angstrom": {"Al": [[4.449, 5.538, 4.786], [9.97, 9.268, 5.565], [8.928, 6.937, 0.805], [4.936, 4.377, 7.819], [9.365, 0.69, 3.135], [8.923, 3.518, 7.089], [1.97, 8.259, 0.161], [5.11, 1.472, 3.98], [7.158, 10.155, 4.378], [9.633, 3.72, 2.461], [0.217, 8.302, 2.783], [2.061, 7.413, 5.089], [8.283, 5.143, 9.175], [3.915, 4.874, 0.355], [8.846, 0.328, 8.071], [7.997, 6.61, 6.389], [0.488, 2.388, 4.812], [1.348, 4.424, 6.324], [4.944, 9.011, 0.887], [1.391, 3.166, 1.052], [2.073, 4.662, 3.19]], "N": [[5.369, 4.333, 3.792], [9.287, 0.749, 9.893], [3.15, 3.934, 1.839], [7.402, 6.081, 4.697], [7.36, 2.54, 0.483], [5.321, 2.649, 7.067], [8.74, 8.75, 0.284], [2.37, 8.9, 7.76], [6.236, 10.317, 0.595], [10.205, 9.977, 7.249], [2.569, 3.236, 7.112], [4.495, 8.297, 2.542], [3.799, 4.334, 9.238], [5.318, 1.969, 2.259], [3.403, 8.72, 5.2], [7.88, 4.159, 2.735], [2.99, 6.228, 3.757], [3.55, 9.038, 10.347], [0.016, 10.137, 2.06], [0.71, 9.328, 9.929], [6.928, 7.532, 7.565], [4.829, 9.406, 7.668], [9.382, 7.103, 2.601]], "O": [[4.731, 5.432, 6.438], [9.929, 2.941, 0.875], [8.989, 7.765, 5.413], [6.299, 7.921, 10.164], [7.27, 8.596, 3.555], [1.593, 1.732, 1.936], [1.575, 3.756, 4.586], [0.965, 0.769, 4.343], [3.787, 6.457, 0.961], [2.889, 10.278, 2.959], [9.708, 6.104, 9.845], [8.673, 5.285, 7.396], [3.229, 0.672, 6.593], [9.768, 2.386, 3.586], [9.007, 10.36, 4.57], [5.543, 4.398, 1.131], [1.77, 7.821, 1.934], [1.471, 6.092, 5.958], [7.708, 0.71, 2.564], [7.524, 3.652, 5.646], [4.381, 7.032, 8.715], [1.043, 4.889, 8.232], [6.401, 5.296, 8.848], [7.37, 9.904, 8.648], [5.277, 10.296, 4.053], [3.834, 2.265, 4.794], [7.081, 9.869, 6.132], [8.089, 1.811, 7.181], [0.142, 7.488, 7.947], [10.422, 3.241, 6.267], [8.875, 3.429, 9.017], [1.559, 3.012, 9.908], [1.679, 6.684, 10.0], [6.648, 1.459, 4.876], [0.636, 4.509, 2.18], [7.832, 5.401, 0.416], [0.709, 8.485, 4.486]], "Si": [[7.283, 9.333, 10.26], [8.911, 2.335, 10.308], [4.723, 3.542, 2.381], [8.233, 7.363, 3.886], [5.977, 6.901, 8.796], [6.747, 2.27, 6.261], [2.323, 3.762, 8.717], [7.049, 4.531, 4.179], [6.613, 1.223, 1.417], [3.324, 7.129, 2.32], [0.703, 9.046, 8.224], [10.002, 9.967, 0.254], [6.463, 9.158, 7.379], [1.47, 0.447, 2.813], [3.445, 9.644, 6.64], [4.002, 9.348, 3.747], [3.762, 8.583, 8.769], [7.158, 4.111, 1.208], [0.552, 6.297, 8.953], [3.731, 2.21, 6.424]]}}, "run_times": ["melt and quench on the learned potential PET-MAD-S 1.6 (with VASP's single points, to correct its pressure), 6 runs (99 to 101 atoms): 5,955 to 6,715 s each on 4 vCPUs (AMD EPYC).", "r²SCAN+rVV10 relaxation in VASP, 6 runs (99 to 101 atoms): 149 to 371 s each on 16 vCPUs (AMD EPYC, Intel Xeon).", "r²SCAN response to a field in VASP, 4 runs (99 to 101 atoms): 390 to 828 s each on 16 vCPUs (AMD EPYC, Intel Xeon).", "r²SCAN+rVV10 force constants in VASP, 4 runs (99 to 101 atoms): 306 to 423 s each on 16 vCPUs (AMD EPYC, Intel Xeon).", "r²SCAN+rVV10 elastic constants in VASP, 6 runs (99 to 101 atoms): 430 to 1,386 s each on 16 vCPUs (AMD EPYC, Intel Xeon).", "HSE06 levels in VASP, 4 runs (99 to 101 atoms): 88 to 123 s each on 16 vCPUs (AMD EPYC).", "r²SCAN optical spectrum in VASP, 4 runs (99 to 101 atoms): 308 to 731 s each on 16 vCPUs (AMD EPYC, Intel Xeon)."]}